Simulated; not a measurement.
{"formula": "HfTiPd2Sn2", "space_group": "Pm", "property": "refractive index and optical absorption", "method": {"name": "r²SCAN by independent particles, moved to HSE06's gap, without excitons, local fields, phonons or spin–orbit coupling", "program": "dft", "known_error": "In our tests on 54 crystals with direct gaps over 1.2 eV, it missed the refractive index measured below the gap by 3% on average, while Abbe numbers were about a quarter too high, and absorption near the edge was often only half the measured."}, "notes": ["The onsets share the error of HSE06's gap. In our tests on nine compounds of Pd, Pt or Ir without moments, none an oxide, fluoride or chloride, HSE06 missed the measured gap by 0.3 eV on average, either way.", "The remaining notes are on the crystal's structure and ground state.", "In an intermetallic compound, boride, carbide or silicide of a transition metal, the gap in r²SCAN can be too wide as well as too narrow."], "structure": {"cell": {"a": 8.839, "b": 4.422, "c": 13.256, "beta": 109.47}, "sites": [["Hf", "1a", 0, 0, 0], ["Hf", "1a", 0.2501, 0, 0.4982], ["Hf", "1a", 0.501, 0, 0], ["Hf", "1b", 0.1241, 0.5, 0.748], ["Ti", "1a", 0.7483, 0, 0.4971], ["Ti", "1b", 0.3759, 0.5, 0.2499], ["Ti", "1b", 0.6243, 0.5, 0.7471], ["Ti", "1b", 0.8748, 0.5, 0.25], ["Pd", "1a", 0.1864, 0, 0.8739], ["Pd", "1a", 0.4391, 0, 0.3722], ["Pd", "1a", 0.6873, 0, 0.8714], ["Pd", "1a", 0.9342, 0, 0.373], ["Pd", "1b", 0.0632, 0.5, 0.1283], ["Pd", "1b", 0.3157, 0.5, 0.6237], ["Pd", "1b", 0.5658, 0.5, 0.1279], ["Pd", "1b", 0.8083, 0.5, 0.6211], ["Sn", "1a", 0.1255, 0, 0.2506], ["Sn", "1a", 0.3783, 0, 0.7488], ["Sn", "1a", 0.6261, 0, 0.2508], ["Sn", "1a", 0.8693, 0, 0.7449], ["Sn", "1b", 0.2517, 0.5, 0.0028], ["Sn", "1b", 0.5021, 0.5, 0.4963], ["Sn", "1b", 0.7501, 0.5, 0.9988], ["Sn", "1b", 0.9952, 0.5, 0.4968]], "relaxed_in": "r²SCAN", "starting_structure": "a calculated one from the Open Quantum Materials Database"}, "values": {"refractive_index_at_long_wavelengths": 4.4, "electronic_permittivity": 19.4, "refractive_index_at_589_nm": 5.26, "refractive_index_at_589_nm_by_polarisation": {"at 28° from c": 5.19, "at 47° from a": 5.23, "along b": 5.36}, "birefringence_at_long_wavelengths": 0.018, "birefringence_at_589_nm": 0.175, "abbe_number": null, "onset_of_direct_absorption_at_1_per_μm_eV": 1.29, "onset_above_band_gap_eV": 0.64, "onset_of_direct_absorption_at_10_per_μm_eV": 1.54, "direct_absorption_at_589_nm_per_μm": 64, "efficiency_of_an_ideal_solar_cell_0.5_μm_thick_by_direct_absorption_percent": 13.0}, "ground_state": {"method": "r²SCAN", "program": "dft", "energy_above_hull_meV_per_atom": 6, "magnetic_order": "none"}, "notes_on_the_results": {"notes": ["Every transition is moved up by 0.13 eV, which makes the least direct gap 0.67 eV, as in HSE06. That is also its band gap, to within 0.02 eV.", "The transition across r²SCAN's least direct gap, at Γ, is forbidden or nearly so: its Kane energy 2|p|²/m is under 0.01 eV. The first transition at that point whose mean Kane energy is 1 eV or more lies 0.99 eV higher.", "Direct absorption that is under 1 per μm, but can still matter in a thick piece, begins at the least direct gap of 0.67 eV.", "The polarisations' onsets lie close together: their spread, from where one reaches 1 per μm to where all do, is 0.02 eV.", "Up to 8 eV, the mean ε₂, smoothed by 0.1 eV, has peaks of 29 at 2.1 eV and 14 at 5.1 eV.", "Light of 589 nm lies above the direct gap, so the index there is the real part of a complex one, which we haven't tested and which can change fast with the wavelength. The mean index doesn't rise from 656 nm to 486, where it is 5.54 and 3.72, so it has no Abbe number.", "Sunlight (AM1.5G) offers 61.1 mA/cm² above the band gap of 0.65 eV, of which a film 500 nm thick on a mirror, with no reflection at its front, absorbs 38.5. With only the radiative loss of a perfect absorber with that gap, a film's efficiency would be 13.0%."]}, "run_times": {"this_property": ["HSE06 single point with band energies (24 atoms, 36 k-points, bands at 6 k-points): 66 s on 32 vCPUs (AMD EPYC).", "r²SCAN single point with independent-particle optics (24 atoms, 80 k-points, 378 bands, k·p interpolation between the k-points): 2.7 min on 16 vCPUs (AMD EPYC).", "r²SCAN single point with independent-particle optics (24 atoms, 80 k-points, 1 k-point for the optics, 114 empty bands): 2.0 min on 16 vCPUs (AMD EPYC).", "Together these used 1.8 vCPU-hours."]}}